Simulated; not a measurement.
{"formula": "AgFe2S3", "space_group": "P2_1/c", "property": "orbital make-up of the electronic states", "method": {"name": "r²SCAN, with Löwdin's projections of the states", "program": "our DFT code", "known_error": "In our tests on 61 crystals, our DFT code and VASP agreed within 0.05 eV on a centre and 1 point on a share nine times in ten, but another choice of orbitals often changes a share by 10 to 60% of itself, and typically moves a centre by 0.1 eV, or by 0.3 for an early metal's d and 0.7 for a metal's p."}, "notes": ["Our DFT code projects the states on free atoms' orbitals, made orthogonal by Löwdin's method, and our own script averages over energy, so counts and shares are approximate.", "A shell's centre is the mean energy of the middle 80% of its filled states, over all its element's atoms, and its marks are the means around their 10% and 90% points. Its count includes its share of the bonds, so a formally empty shell has one too.", "Energies are from the valence-band top, and states are counted down to −12 eV, or −17 for S 3p. A shell may have gaps between its marks, so its centre is a mean and needn't be a level. Weight in a distant band can pull a mark far out, and the centre too.", "The shares of the highest filled and the lowest empty state are means over any states that are degenerate with them. Those within 0.3 eV can differ, since a flatter band nearby can outweigh that state.", "The rest of the states lies in shells that aren't named, such as most elements' outer s, or in no orbital, as between the atoms. Most metals' empty p shells aren't projected on, so their neighbours' counts and shares take in part of that weight.", "The remaining notes are on the crystal's structure and ground state.", "r²SCAN's large moments can open a gap in a chalcogenide or pnictide of Fe, Co or Ni that is really a metal, as FeSe is, though a real gap may also be over twice as wide.", "r²SCAN can choose the wrong magnetic order, or give one to a crystal that really has none."], "structure": {"cell": {"a": 6.657, "b": 6.54, "c": 13.226, "beta": 120.6}, "sites": [["Ag", "4e", 0.1616, 0.114, 0.3299], ["Fe", "4e", 0.1771, 0.6233, 0.5045], ["Fe", "4e", 0.5037, 0.6286, 0.3326], ["S", "4e", 0.1543, 0.2275, 0.0047], ["S", "4e", 0.206, 0.7336, 0.3521], ["S", "4e", 0.4963, 0.7213, 0.6768]], "relaxed_in": "r²SCAN", "starting_structure": "a measured one from the Crystallography Open Database"}, "values": {"filled_shells": {"Ag 4d": {"electrons_per_atom": 9.8, "centre_eV": -3.36, "lower_mark_eV": -4.8, "upper_mark_eV": -1.5}, "Fe 3d": {"electrons_per_atom": 6.3, "centre_eV": -3.32, "lower_mark_eV": -5.2, "upper_mark_eV": -0.7}, "S 3p": {"electrons_per_atom": 4.9, "centre_eV": -3.41, "lower_mark_eV": -5.4, "upper_mark_eV": -0.9}}, "shares_within_0.3_eV_of_the_valence_band_top_percent": {"Fe 3d": 72, "S 3p": 20, "Ag 4d": 4, "the rest": 5}, "shares_within_0.3_eV_of_the_conduction_band_bottom_percent": {"Fe 3d": 80, "S 3p": 11, "Ag 4d": 1, "the rest": 8}, "shares_of_the_highest_filled_state_percent": {"Fe 3d": 69, "S 3p": 21, "Ag 4d": 4, "the rest": 6}, "shares_of_the_lowest_empty_state_percent": {"Fe 3d": 83, "S 3p": 7, "Ag 4d": 1, "the rest": 10}}, "ground_state": {"method": "r²SCAN", "program": "our DFT code", "energy_above_hull_meV_per_atom": 0, "magnetic_order": "antiferromagnetic"}, "run_times": {"this_property": ["Our DFT code, r²SCAN single point with density of states (24 atoms, 75 k-points, 405-point k-mesh for the density of states, spin-polarised): 5.2 min on 16 vCPUs (AMD EPYC)."]}}